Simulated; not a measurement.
{"formula": "Rb2Na3ReO6", "space_group": "C2/m", "property": "point defect", "of": {"defect": "O vacancy", "site": ["O", "4i", 0.3033, 0, 0.6673]}, "method": {"name": "HSE06 supercell at one k-point, with the atoms held where r²SCAN left them after a search in PBEsol, and corrected for its size", "program": "VASP 6.6.1, with our DFT code for the band gap and the permittivities, and pydefect 0.10.1 for the correction", "known_error": "Seven anion vacancies' levels were 0.5 eV from measured ones on average."}, "notes": ["Each charge's spin was chosen at a k-point that splits degenerate levels, and in PBEsol unless another came close there, so a higher one may be the true one.", "The remaining notes are on the crystal's structure and ground state.", "The gap in r²SCAN is typically 20 to 30% too narrow, by our tests."], "caution": "Some of these results are doubtful; see the notes after them.", "values": {"host_band_gap_eV": 3.54, "stable_charges": [2, 1, 0], "further_charges_may_be_stable": true, "transition_levels": [{"charges": "+2/+1", "above_valence_band_eV": 2.03, "below_conduction_band_eV": 1.51}, {"charges": "+1/0", "above_valence_band_eV": null, "below_conduction_band_eV": null}]}, "structure": {"cell": {"a": 5.78, "b": 10.392, "c": 6.466, "beta": 115.15}, "sites": [["Rb", "4g", 0, 0.3251, 0], ["Na", "2a", 0, 0, 0], ["Na", "4h", 0, 0.1659, 0.5], ["Re", "2d", 0, 0.5, 0.5], ["O", "4i", 0.3033, 0, 0.6673], ["O", "8j", 0.2179, 0.371, 0.6952]], "relaxed_in": "r²SCAN", "starting_structure": "a calculated one from the Open Quantum Materials Database"}, "ground_state": {"method": "r²SCAN", "program": "our DFT code", "energy_above_hull_meV_per_atom": 43, "magnetic_order": "none"}, "notes_on_the_results": {"notes": ["Charges from +2 to 0 were calculated, in a supercell of 48 atoms whose images lie 9.6 Å apart. There, at one mean-value k-point, away from Γ, VASP relaxed six defect structures with PBEsol, and then, with r²SCAN, the best at each charge that the defect held. A relaxation stops, often at its first step in the second functional, once it is predicted to gain under 4 meV more in the first or 8 meV in the second, and that gain is counted. One that runs out of steps may have up to 50 meV left. The size correction (after Kumagai and Oba) uses a static permittivity of 10.0 to 17.6 by axis. Of two sites it is on the one that is lowest at a charge of +2, by 0.12 eV in PBEsol. Its other charges were started only there, and on another site its levels may differ.", "VASP then ran HSE06 on three of the defect's structures and on the perfect cell, with the atoms held. Those are the states that were stable in r²SCAN or might become so, and the hybrid hasn't tested any other charge. The valence-band top is the perfect cell's highest level, moved by r²SCAN's step from its k-point to the true top, and the gap of 3.5 eV is HSE06's by our DFT code. These values leave out spin–orbit coupling, which narrows the ground state's gap by 0.05 eV.", "A carrier is widely spread in the hybrid. In so small a cell its exchange with itself and the size correction then make its level too deep, so that isn't settled.", "As the Fermi level rises through the gap, the defect's charge goes from +2 to +1, then 0. (+2/+1) lies 2.03 eV above the valence-band top and 1.51 eV below the conduction-band bottom. (+1/0) isn't settled, and came out 3.14 eV above the valence-band top and 0.40 eV below the conduction-band bottom. No negative state was found to be stable in the gap.", "Counting from the valence-band top, the study from r²SCAN's energies, in the same gap, has (+2/+1) at 2.19 eV; (+1/0) not settled.", "At a charge of +2, its nearest Re (at first 1.87 Å away) moves about 0.35 Å outwards. At a charge of +1, with one unpaired electron and 81% of the atoms' spin on one Re, its nearest Re (at first 1.87 Å away) moves about 0.4 Å outwards. At a charge of 0, with two unpaired electrons and 71% of the atoms' spin on two Re, its nearest Re (at first 1.87 Å away) moves about 0.4 Å outwards.", "At a charge of 0, HSE06 leaves a force of 0.8 eV/Å, net of any in the perfect cell, on an atom, so that state might gain up to some tenths of an eV by relaxing. At a charge of 0 a carrier has a wide orbital, which in so small a cell gains up to 0.19 eV too much by exchange with itself, so it may be bound that much less.", "No run was made at a negative charge, since the search stops where PBEsol shows no level of the defect's own for more electrons, so such a state isn't ruled out.", "HSE06 often makes so wide a gap too narrow, by a few tenths of an eV or, in the widest, by over 2 eV, so levels may lie further from one edge or both than is given, and one just inside the true gap may be missed."]}, "run_times": {"this_property": ["Our DFT code, r²SCAN single point (12 atoms, 4×4×4 k-mesh): 11 s on 4 vCPUs (Intel Xeon).", "Our DFT code, HSE06 single point (12 atoms, 4×4×4 k-mesh): 22 s on 16 vCPUs (AMD EPYC).", "Our DFT code, r²SCAN single point with band energies (12 atoms, 5×5×5 k-mesh, bands at 4 k-points): 13 s on 4 vCPUs (Intel Xeon).", "Our DFT code, r²SCAN DFPT Γ-point phonons, permittivity and Born charges with their ground state (12 atoms, 100 k-points, further k-points of its own for the field's response): 41 s on 16 vCPUs (Intel Xeon).", "pydefect, finite-size charge corrections, 8 runs: 2 to 3 s each on 4 vCPUs (AMD EPYC), summing to 17 s.", "Its runs, timed or not, include those on the perfect crystal, and the semilocal search for the defect's structures."]}}